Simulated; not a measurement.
{"formula": "Na2CdGe2Se6", "space_group": "Cc", "property": "relaxed structure and ground state", "method": {"name": "r²SCANh", "program": "dft", "in_general": "The crystal is relaxed with density functional theory in a plane-wave PAW code, using r²SCANh, a hybrid of r²SCAN with a tenth of exact exchange, with spin. DFT starts from a learned potential's guess (PET-MAD or PET-OMat) where that lies near the starting structure, and from the starting structure too where the guess goes far. A few collinear magnetic orders are tried wherever a moment survives, and the relaxation keeps the starting symmetry unless such an order lowers it. All this is at 0 K, for perfectly ordered crystals, without zero-point energy, spin–orbit coupling, a Hubbard U or long-range dispersion forces. Here r²SCAN relaxes each crystal first and searches its magnetic orders. r²SCANh then relaxes it again on a coarser k-mesh, and its energy is corrected to the usual mesh by the change that r²SCAN shows between the two. That leaves an error of about 2 meV per atom in an insulator, and up to 20 in a metal. Where both functionals give a crystal no moments and a gap of over 0.15 eV, and r²SCAN shows that the coarser mesh displaces its structure, that is corrected in the same way."}, "structure": {"cell": {"a": 7.655, "b": 13.275, "c": 12.202, "beta": 98.63}, "sites": [["Na", "4a", 0, 0.0075, 0], ["Na", "4a", 0.1067, 0.2984, 0.6334], ["Cd", "4a", 0.1661, 0.2502, 0.2887], ["Ge", "4a", 0.0413, 0.3608, 0.0102], ["Ge", "4a", 0.358, 0.0224, 0.7612], ["Se", "4a", 0.0915, 0.0564, 0.2729], ["Se", "4a", 0.1195, 0.4321, 0.8443], ["Se", "4a", 0.3056, 0.3437, 0.1296], ["Se", "4a", 0.3459, 0.1876, 0.8153], ["Se", "4a", 0.3681, 0.2835, 0.4822], ["Se", "4a", 0.3885, 0.0039, 0.0705]], "relaxed_in": "r²SCANh", "starting_structure": "a measured one from the Crystallography Open Database", "before_relaxation": {"space_group": "Cc", "cell": {"a": 7.589, "b": 13.182, "c": 12.069, "beta": 98.83}, "sites": [["Na", "4a", 0, 0.0066, 0], ["Na", "4a", 0.1046, 0.2986, 0.6273], ["Cd", "4a", 0.1699, 0.2499, 0.2908], ["Ge", "4a", 0.0473, 0.3611, 0.0121], ["Ge", "4a", 0.3636, 0.0231, 0.764], ["Se", "4a", 0.0953, 0.0565, 0.2735], ["Se", "4a", 0.1267, 0.4323, 0.845], ["Se", "4a", 0.3107, 0.345, 0.1345], ["Se", "4a", 0.35, 0.1882, 0.82], ["Se", "4a", 0.3757, 0.2842, 0.4832], ["Se", "4a", 0.3901, 0.0022, 0.0713]]}}, "values": {"volume_Å3_per_atom": 27.86, "density_g_per_cm3": 4.21, "formation_energy_eV_per_atom": -0.751, "band_gap_eV": 2.54, "least_direct_gap_eV": 2.54, "magnetic_order": "none"}, "measured": ["Measured at an unlisted temperature: a = 7.589 Å, b = 13.182 Å, c = 12.069 Å and β = 98.83° (Li et al., Dalton Transactions, 2017; COD 7041836). The relaxed volume is 2.8% larger. In the measured cell, the relaxed fractional coordinates put every atom within 0.10 Å of its measured place."], "notes_on_the_results": {"notes": ["Relaxed Na₂CdGe₂Se₆: space group Cc, 22 atoms in the primitive cell, 27.86 Å³ per atom, 4.21 g/cm³", "Neighbours: Na1 has 6 Se at 2.95 to 3.38 Å. Na2 has 5 Se at 2.93 to 3.14 Å. Cd has 4 Se (1 at 2.64, 1 at 2.65 and 2 at 2.66 Å) [CdSe₄ tetrahedron, angles 97 to 121°]. Ge1 and Ge2 have 4 Se at 2.30 to 2.42 Å [GeSe₄ tetrahedron, angles 98 to 116°]. Se1 and Se3 have 1 Ge at 2.32 Å, 1 Cd at 2.64 to 2.66 Å and 2 Na at 2.97 to 3.36 Å. Se2 and Se6 have 2 Ge at 2.39 to 2.42 Å (105 to 108° apart) and 2 Na at 2.97 to 3.38 Å. Se4 has 1 Ge at 2.30 Å, 1 Cd at 2.65 Å (Ge–Se–Cd 101°) and 1 Na at 3.04 Å. Se5 has 1 Ge at 2.33 Å, 1 Cd at 2.66 Å and 2 Na at 2.93 and 2.95 Å. The shortest Cd–Ge distance is 3.69 Å, Ge–Ge 3.81 Å and Na–Ge 3.90 Å.", "Formation energy: −0.751 eV per atom, from bcc Na (space group Im-3m), hcp Cd (space group P6_3/mmc), Ge (space group Fd-3m) and trigonal Se (space group P3_121).", "Magnetism: no moments.", "r²SCAN had relaxed the crystal to 27.97 Å³ per atom.", "Band gap (r²SCANh): 2.54 eV, direct, at Γ. On this structure r²SCAN's gap is 1.98 eV, and direct."]}, "run_times": {"this_calculation": ["The learned potential PET-MAD, first guess at the structure, which DFT may not use (22 atoms): 14 s on 4 vCPUs (AMD EPYC).", "r²SCAN single point, 3 runs (22 atoms): from 24 s (75 k-points) to 51 s (18 k-points, spin-polarised) on 16 vCPUs, summing to 1.8 min.", "r²SCAN single point (22 atoms, 12 k-points): 17 s on 4 vCPUs (AMD EPYC).", "r²SCAN relaxation (22 atoms, 18 k-points, 6 steps): 18 s on 16 vCPUs (AMD EPYC).", "r²SCANh relaxation (22 atoms, 12 k-points, 5 steps): 93 s on 16 vCPUs (AMD EPYC).", "r²SCAN single point with band energies (22 atoms, 18 k-points, bands at 45 k-points): 28 s on 16 vCPUs (AMD EPYC).", "r²SCAN single point with band energies (22 atoms, 18 k-points, bands at 5 k-points): 30 s on 4 vCPUs (AMD EPYC).", "r²SCANh single point (22 atoms, 18 k-points): 28 s on 32 vCPUs (AMD EPYC).", "Together these used 85 vCPU-minutes."]}}